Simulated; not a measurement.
{"formula": "RbMnInI4", "space_group": "P2_1/m", "property": "Bader charges", "method": {"name": "r²SCAN+U+rVV10 (U = 1.7 eV on Mn), with Bader's analysis of the density", "program": "our DFT code", "known_error": "In our tests on over 100 crystals, our DFT code's and VASP's mean charges of an element differed by 0.01 e in the median, and by about 0.3 e at most, in perchlorates, where our DFT code's match a calculation with all the electrons."}, "notes": ["A Bader charge is not an oxidation state: in a salt it's usually smaller, and in an alloy it also counts how the atoms share the space.", "Our own script averages the atoms' charges, and gives any maximum of the density on a bond between two like atoms of a non-metal or metalloid to those atoms.", "The values leave out spin–orbit coupling.", "The remaining notes are on the crystal's structure and ground state.", "In our tests on five chlorides and bromides, the gap in r²SCAN with a U was up to 1.5 eV too narrow.", "r²SCAN+U+rVV10 can choose the wrong magnetic order, or give one to a crystal that really has none."], "structure": {"cell": {"a": 7.808, "b": 8.002, "c": 9.773, "beta": 108.66}, "sites": [["Rb", "2e", 0.2092, 0.25, 0.0446], ["Mn", "2e", 0.7767, 0.25, 0.2113], ["In", "2e", 0.2548, 0.25, 0.565], ["I", "2e", 0.5697, 0.25, 0.3842], ["I", "2e", 0.6112, 0.25, 0.9219], ["I", "4f", 0.0183, 0.5062, 0.2827]], "relaxed_in": "r²SCAN+U+rVV10 (U = 1.7 eV on Mn)", "starting_structure": "a calculated one from the Alexandria database"}, "values": {"mean_charges_e": {"Rb": 0.83, "Mn": 1.13, "In": 0.69, "I": -0.66}, "mean_basin_volumes_Å3": {"Rb": 29.9, "Mn": 16.1, "In": 33.3, "I": 52.5}}, "ground_state": {"method": "r²SCAN+U+rVV10", "program": "our DFT code", "energy_above_hull_meV_per_atom": 34, "magnetic_order": "antiferromagnetic"}, "run_times": {"this_property": ["Our DFT code, r²SCAN+U+rVV10 single point with Bader charges (14 atoms, 72 k-points, spin-polarised): 1.7 min on 16 vCPUs (Intel Xeon)."]}}